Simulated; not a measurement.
{"formula": "NbI5", "space_group": "P-1", "property": "relaxed structure and formation energy", "method": {"name": "r²SCAN+rVV10", "program": "dft", "known_error": "On crystals of molecules or chains in our tests, it missed measured formation enthalpies by 0.07 eV per atom and volumes by 3% on average. Its competing phases and elements may have used any of our builds. Put on one zero, their energies agreed within 0.13 meV per atom in nine of ten, but about one magnetic run in fifty ended in another state."}, "notes": ["A learned potential took the relaxation's first steps, and DFT finished it. No distortion of lower symmetry was looked for, except any that an order of spins or orbitals brings, so the crystal may be unstable against one.", "The values with spin–orbit coupling rest on a further run, with no atom moved. All the others leave it out.", "The hull is built from a list of measured and predicted phases of these elements, in the same method. Most of those were relaxed by a learned potential and then loosely by DFT, which in a few left the potential's cell as it was.", "In our tests the cohesive energies of 22 transition metals missed by 0.4 eV per atom on average, and a compound carries its elements' errors in proportion.", "The cohesive energy is relative to free atoms, and not to free molecules.", "A label such as I1 counts that element's sites, in the structure's order.", "The formation energy is relative to bcc Nb and solid I₂.", "Another structure of this formula may hold other molecules, as an isomer does, and then isn't a form of the same compound.", "With spin–orbit coupling a gap in r²SCAN+rVV10 is usually too narrow, so it needn't be nearer the real one than the gap without."], "caution": "Some of these results are doubtful; see the notes after them.", "structure": {"cell": {"a": 7.031, "b": 7.623, "c": 10.353, "alpha": 108.98, "beta": 90.95, "gamma": 116.28}, "sites": [["Nb", "2i", 0.1069, 0.2231, 0.2236], ["I", "2i", 0.0759, 0.8129, 0.558], ["I", "2i", 0.1272, 0.6113, 0.85], ["I", "2i", 0.2479, 0.1897, 0.9542], ["I", "2i", 0.3167, 0.0052, 0.2507], ["I", "2i", 0.4606, 0.592, 0.3369]], "relaxed_in": "r²SCAN+rVV10", "before_relaxation": {"source": "a measured one from the Crystallography Open Database", "space_group": "P-1", "cell": {"a": 6.977, "b": 7.591, "c": 10.322, "alpha": 109.07, "beta": 90.93, "gamma": 116.17}, "sites": [["Nb", "2i", 0.1066, 0.2243, 0.2242], ["I", "2i", 0.0781, 0.8134, 0.5585], ["I", "2i", 0.1271, 0.6116, 0.8508], ["I", "2i", 0.2483, 0.1893, 0.9545], ["I", "2i", 0.3154, 0.0051, 0.2512], ["I", "2i", 0.4618, 0.5921, 0.3364]]}}, "values": {"formation_energy_eV_per_atom": -0.526, "energy_above_hull_meV_per_atom": 0, "cohesive_energy_eV_per_atom": 2.87, "band_gap_eV": 0.87, "gap_is_direct": false, "least_direct_gap_eV": 0.98, "density_g_per_cm3": 5.23, "volume_Å3_per_atom": 38.5, "magnetic_order": "none", "formation_energy_with_spin_orbit_eV_per_atom": -0.518, "band_gap_with_spin_orbit_eV": 0.59, "least_direct_gap_with_spin_orbit_eV": 0.71, "dimensions_of_bonding": 0, "is_polar": false, "nearest_neighbours_Å": {"Nb–I": 2.65}, "neighbours": {"Nb": "6 I at 2.65 to 2.95 Å [NbI₆ octahedron, uneven bonds, angles 80 to 102°]", "I1": "1 Nb at 2.65 Å", "I2": "1 Nb at 2.70 Å", "I3": "2 Nb at 2.94 and 2.95 Å (100° apart)", "I4": "1 Nb at 2.73 Å", "I5": "1 Nb at 2.65 Å"}, "lowest_mixture_of_other_formulas": [{"formula": "NbI4", "space_group": "Cmc2_1", "share_of_atoms": 0.833, "formation_energy_eV_per_atom": -0.575, "structure_is_from": "the Materials Project"}, {"formula": "I2", "share_of_atoms": 0.167}], "energy_above_that_mixture_meV_per_atom": -47}, "measured": ["Measured at an unlisted temperature: a = 6.977 Å, b = 7.591 Å, c = 10.322 Å, α = 109.07°, β = 90.93° and γ = 116.17° (Zeitschrift für Naturforschung B 35, 12, 1980; COD 7221145). The relaxed volume is 1.4% larger. In the measured cell, the relaxed fractional coordinates put every atom within 0.02 Å of its measured place.", "Measured on NbI5 (phase not stated): band gap 1.0 eV.", "Measured on NbI5 (monoclinic, P21/c): density 5.11 g/cm³.", "Measured on NbI5 (monoclinic, P21/c): density 5.29 g/cm³ (single crystal).", "Measured on NbI5 (phase not stated): formation enthalpy -64.6 kcal/mol (298 K).", "Measured on NbI5 (phase not stated): formation enthalpy -268.6 kJ/mol, or -0.464 eV/atom (298 K).", "Measured on NbI5 (phase not stated): formation enthalpy -268.6 kJ/mol (298 K).", "Measured: volume 37.95 Å³/atom (diffraction)."], "notes_on_the_results": {"notes": ["Through its 6 I, Nb shares an edge with 1 Nb.", "The strongest bonds, judged by their lengths, form separate Nb₂I₁₀ groups, and the shortest contact between those is I–I at 3.95 Å.", "Another structure of this formula, one built by analogy with a form of TaI₅, in space group Pnma, lies 1 meV per atom below the crystal, which counts as a tie, and has nearly the same volume.", "The relaxed crystal is itself among the listed phases, one from the Materials Project, and the Materials Project or the COD lists a sample in its space group.", "No moments survive from a start with parallel spins.", "The band gap is indirect, from Γ to a point near k = (0.33, 0.14, −0.34). The least direct gap lies at a point near k = (0.04, −0.02, 0.06). Here k is in the reciprocal axes of the conventional cell.", "In our tests on crystals of molecules, so narrow a gap in r²SCAN+rVV10 was typically 25 to 40% narrower than HSE06's."]}, "run_times": {"relaxation_and_ground_state": ["r²SCAN+rVV10 single point, 2 runs (12 atoms): 9 s (24 k-points, spin-polarised) and 34 s (96 k-points) on 16 vCPUs (Intel Xeon).", "r²SCAN+rVV10 single point (12 atoms, 32 k-points): 13 s on 4 vCPUs (AMD EPYC).", "r²SCAN+rVV10 relaxation, 3 runs (12 atoms): from 11 s (24 k-points, 7 steps) to 14 s (48 k-points, 5 steps) on 16 vCPUs, summing to 36 s.", "r²SCAN+rVV10 single point with band energies, 3 runs (12 atoms, 60 k-points): from 11 s (bands at 15 k-points) to 24 s (bands at 190 k-points) on 16 vCPUs, summing to 49 s.", "r²SCAN+rVV10+SOC single point with band energies, 2 runs (12 atoms, 32 k-points): 24 s (with a search for the band edges over many further k-points) and 25 s (bands at 15 k-points) on 16 vCPUs.", "Together these used 48 vCPU-minutes."]}}